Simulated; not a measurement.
{"property": "capture of carriers at a defect's level", "host": "α-quartz SiO₂", "formula": "SiO2", "space_group": "P3_221", "defect": "Mg on a site of Si", "symbol": "Mg_Si", "level": "(+1/0)", "series": ["Capture at the levels of Mg_Si in α-quartz SiO₂", "Capture at the (+1/0) level of Mg_Si in α-quartz SiO₂, alone and with a neighbouring defect", "Capture at the (+1/0) level of defects on a site of Si in α-quartz SiO₂", "Capture at the (+1/0) level of Mg on a cation's site, in several hosts"], "method": "Every value is calculated by DFT, and not measured, in our plane-wave PAW DFT code. Each is under its method's name: the screened hybrid HSE06; DD-r²SCAN, which is r²SCAN with a share of 1/ε∞ = 0.417 of unscreened exact exchange; the middle-range hybrid HISS; or plain r²SCAN, whose gap is too narrow. The cell has 144 sites, on r²SCAN's lattice, with one mean-value k-point and smooth cutoffs centred on 510 eV (HSE06 and HISS) and 540 eV (DD-r²SCAN and r²SCAN). Each charge's start came from a search of many sites, shapes and spins in r²SCAN and HSE06, on an earlier build. HSE06 relaxed those starts. To find two states that a downhill path joins, one charge's structure is then given the other charge and relaxed. Each method relaxed both states at those spins, and followed each along the line through the minima, with closed shells kept unpolarised. Lower electronic states were searched for at both minima's structures, and not at the other points. The points take a looser SCF tolerance than the default, which moved a test's energy by under 0.2 meV. Where the carrier leaves its orbital on the defect, the difference of the two curves is extended as a straight line. Levels have Kumagai and Oba's correction (Phys. Rev. B 89, 195205), and count from that method's own band edges. The ions beyond the cell are added, as a second vibration that a point charge displaces, to the relaxation energies, Huang–Rhys factors, light, barriers and cross-sections. Cross-sections follow Alkauskas, Yan and Van de Walle (Phys. Rev. B 90, 075202), on each method's anharmonic curves. All take HSE06's electron–phonon coupling with the bands within 26 meV of the edge, uncorrected for the cell's charge, and a point charge's Sommerfeld factor at HSE06's harmonic mean mass. That analysis is by our own code. There is no spin–orbit coupling, dispersion term, vibrational entropy or narrowing of the gap by vibrations.", "lab_check": {"result": "This kind missed most of the marks that were set before it was compared with measurements. Only its levels passed. The figures are HSE06's, mostly for Si, Ge and GaN, and no gate oxide or silicon nitride was checked.", "levels": "Passed in HSE06 and DD-r²SCAN, and missed in the other two. 55 of 57 were found, and missed by 0.13 eV on average (10% of the gap), and by up to 0.67. DD-r²SCAN's missed by 0.13, HISS's by 0.18 and r²SCAN's by 0.28. Differences within a host missed by 0.14 eV, which is 90% of their mean size, though those over 0.2 eV had the right sign in 93% of pairs. The only three in oxides (Ga₂O₃ and ZnO) were all about 0.4 eV too shallow (34 to 71% of their depth). HSE06's gaps of GaN and AlN are 8% too narrow, and the other hybrids' 5 to 16% too wide. Oxides' gaps may be further off.", "relaxation_energies": "Missed. 20 were too large by 0.17 eV on average (53% of the measured mean), as an offset and not a factor, and the other hybrids' were larger still. In GaN about 0.07 eV of that comes from how the measured ones are defined. Changes within a host were good to 28%, and those over 0.1 eV had the right sign in 96% of pairs. Ten phonon energies were 37% too low, largely as they leave out the ions beyond the cell.", "light": "Missed. All 16 energies were too low, by 0.45 eV on average (17%; DD-r²SCAN's missed by 12% and HISS's by 11%) and by up to 1.3 in ZnO, though changes over 0.2 eV within a host all had the right sign. Ten widths in GaN were within 11% on average, but their order was unreliable.", "cross_sections": "Missed badly. 30 of 44 got a value. The 16 that release under three times their relaxation energy were off by a median factor of 10, and by up to 10⁵. The other 14 were off by a median factor of about 6,000, and by up to 10¹⁰ or more, nearly all too low, as were all 7 at attractive centres.", "barriers": "Missed. The cross-sections' own had a value for only 11, which missed by 0.02 eV on average, or as much as their size. Of the 16 classical barriers on the curves, 8 were under 0.1 eV, and the rest were 0.12 to 2.3 eV. So a high barrier or a small cross-section here doesn't show that the real capture is slow."}, "known_error": "A random sample, of 69 levels of 25 defects, was repeated in HSE06 in a cell about twice as large, at one k-point. In gaps over 2 eV the levels moved by 0.3% of the gap on average, the relaxation energies by 1.5% of their mean and the barriers by 5% of theirs. In narrower gaps those were 1.3%, 7% and 27%, the last mostly in a few cases. Cross-sections typically moved under twofold, but at worst by over 10⁵ (in Ge). By the later, fuller set of those repeats, about one in nine distances between the minima, and one in seven Huang–Rhys factors, moved by 10% or more. Searching 26 crossings in all coordinates changed their barriers by about 20% of their mean, and lowered 5 by over 0.1 eV. In a small cell, VASP's HSE06 repeated 172 sums of the two relaxation energies to 0.3% of their mean in the wider gaps, and to 0.5% in the narrower. In one more it ended in another electronic state, and was 55% higher. A barrier that rests on an extended curve is rough. Searching 61 defects again, with three times the random moves, found a lower state at 7 of their 183 stable charges (4%).", "definitions": "Q is the mass-weighted distance along the straight line from the higher charge's minimum (x = 0) to the lower's (x = 1). A charge's relaxation energy is its energy at the other's structure above its own minimum. Its phonon energy is from the cell's curvature along Q about that minimum, and its Huang–Rhys factor counts the phonons in its relaxation. A barrier on the curves is the least classical energy at which the two states meet, with the carrier at its band's edge. Tunnelling or a crossing off the line can make a real activation energy far lower, and a repulsive centre's field adds to it. Marcus's is (released − λ)²/4λ, for the mean relaxation energy λ, where the two are within twofold. A capture is inverted if it releases more than the final charge's relaxation energy. Light's energies are vertical ones, between the level and that band's edge. They're given where they lie in the gap and both charges keep the carrier on the defect, and don't show that it glows. A width is at half height, for a Gaussian. It takes one vibration along the line for all those in the cell, and so is narrower than they would give wherever soft and stiff ones both take part. A cross-section is for direct capture by many phonons alone, into one final structure, and is the coefficient over √(3kT/m), with the density-of-states mass. It leaves out capture through excited or hydrogen-like states, other vibrations, Auger capture and light, so a real one can be far larger. The carrier is taken to be in its band, though many oxides trap holes by themselves. A host's atom between the sites, with an empty site beside it, has sometimes just swung aside by about 1 Å, with its bonds whole. A small v is a vacancy.", "notes_with_values_in_HSE06_unless_they_name_another_method": ["Some of these results are doubtful; see the notes after them."], "band_gap_eV": {"HSE06": 7.82, "DD-r²SCAN": 10.58, "HISS": 8.97, "r²SCAN": 6.61}, "level_above_valence_band_eV": {"HSE06": 1.18, "DD-r²SCAN": 2.99, "HISS": 1.85, "r²SCAN": 0.49}, "distance_between_the_minima_u½Å": {"HSE06": 3.32, "DD-r²SCAN": 3.46, "HISS": 3.41, "r²SCAN": 2.42}, "longest_move_of_an_atom_Å": {"HSE06": 0.39, "DD-r²SCAN": 0.41, "HISS": 0.4, "r²SCAN": 0.27}, "part_of_each_relaxation_energy_from_ions_beyond_the_cell_eV": 0.33, "states": [{"charge": 1, "net_spin_μB": 1, "structure_in_HSE06": "One O lies between the sites, with 2 Si at 1.63 to 1.67 Å. One O lies between the sites, with 1 O at 1.45 Å, 1 Si at 1.71 Å and 1 Mg at 2.12 Å. One Mg lies between the sites, with 5 O at 1.83 to 2.38 Å. A 2-fold site of O is empty, 1.08 Å from the O, 3.47 Å from the O and 3.75 Å from the Mg. A 4-fold site of Si is empty, 3.11 Å from the O, 1.40 Å from the O and 1.48 Å from the Mg. A 2-fold site of O is empty, 1.64 Å from the O, 1.12 Å from the O and 1.56 Å from the Mg.", "relaxation_is_a_rough_one_from_an_extended_curve_in": "r²SCAN", "relaxation_energy_eV": {"HSE06": 1.12, "DD-r²SCAN": 1.66, "HISS": 1.59, "r²SCAN": 0.75}, "phonon_energy_meV": {"HSE06": 29, "DD-r²SCAN": 31, "HISS": 31, "r²SCAN": 27}, "Huang_Rhys_factor": {"HSE06": 30.0, "DD-r²SCAN": 46.0, "HISS": 44.0, "r²SCAN": 18.0}}, {"charge": 0, "net_spin_μB": 0, "structure_in_HSE06": "One O lies between the sites, with 2 Si at 1.62 to 1.65 Å. One O lies between the sites, with 1 O at 1.44 Å, 1 Si at 1.71 Å and 1 Mg at 2.11 Å. One Mg lies between the sites, with 4 O at 1.84 to 2.27 Å. A 2-fold site of O is empty, 1.04 Å from the O, 3.48 Å from the O and 3.89 Å from the Mg. A 4-fold site of Si is empty, 3.14 Å from the O, 1.38 Å from the O and 1.23 Å from the Mg. A 2-fold site of O is empty, 1.67 Å from the O, 1.13 Å from the O and 1.64 Å from the Mg.", "relaxation_energy_eV": {"HSE06": 1.67, "DD-r²SCAN": 1.8, "HISS": 1.78, "r²SCAN": 0.91}, "phonon_energy_meV": {"HSE06": 35, "DD-r²SCAN": 35, "HISS": 36, "r²SCAN": 28}, "Huang_Rhys_factor": {"HSE06": 41.0, "DD-r²SCAN": 44.0, "HISS": 43.0, "r²SCAN": 23.0}}], "electron_capture": {"reaction": "Mg_Si(+1) + e⁻ → Mg_Si(0)", "centre": "attractive", "energy_released_eV": {"HSE06": 6.64, "DD-r²SCAN": 7.59, "HISS": 7.12, "r²SCAN": 6.11}, "barrier_on_the_curves_eV": {"HSE06": "over 2.5", "DD-r²SCAN": "over 2.5", "HISS": "over 2.5", "r²SCAN": "over 2.5"}, "Marcus's_barrier_eV": {"HSE06": "over 2.5", "DD-r²SCAN": "over 2.5", "HISS": "over 2.5", "r²SCAN": "over 2.5"}, "emitted_light_eV": {"HSE06": 4.97, "DD-r²SCAN": 5.79, "HISS": 5.34, "r²SCAN": 5.21}, "its_width_at_0_K_eV": {"HSE06": 0.67, "DD-r²SCAN": 0.68, "HISS": 0.68, "r²SCAN": 0.57}, "absorbed_light_that_frees_the_carrier_eV": {"HSE06": 7.76, "DD-r²SCAN": 9.24, "HISS": 8.71}, "doubts_on_the_cross_section": "In HSE06 the capture releases over three times its relaxation energy, where one vibration gives far too little, and other routes usually take over. An attractive centre often captures much faster through its hydrogen-like states.", "direct_multiphonon_cross_section_at_300_K_cm²": {"HSE06": "under 1e-24", "DD-r²SCAN": "under 1e-24", "HISS": "under 1e-24"}, "in_HSE06": {"coupling_eV_per_u½Å": 0.0063, "coupling_taken_at": "Mg_Si(0)", "Sommerfeld_factor_at_300_K": 25.0}}, "hole_capture": {"reaction": "Mg_Si(0) + h⁺ → Mg_Si(+1)", "centre": "neutral", "energy_released_eV": {"HSE06": 1.18, "DD-r²SCAN": 2.99, "HISS": 1.85, "r²SCAN": 0.49}, "barrier_rests_on_an_extended_curve_in": "DD-r²SCAN, HISS and r²SCAN", "barrier_on_the_curves_eV": {"HSE06": 0.0, "HISS": 0.01, "r²SCAN": 0.03}, "Marcus's_barrier_eV": {"HSE06": 0.01, "DD-r²SCAN": 0.23, "HISS": 0.0, "r²SCAN": 0.03}, "emitted_light_eV": {"HSE06": 0.06, "DD-r²SCAN": 1.34, "HISS": 0.26}, "its_width_at_0_K_eV": {"DD-r²SCAN": 0.66}, "absorbed_light_that_frees_the_carrier_eV": {"HSE06": 2.85, "DD-r²SCAN": 4.79, "HISS": 3.63, "r²SCAN": 1.4}, "direct_multiphonon_cross_section_at_300_K_cm²": {"HSE06": 4.1e-15, "DD-r²SCAN": 3.9e-18, "HISS": 2.6e-15}, "its_range_among_the_hybrids_in_decades": 3.0, "in_HSE06": {"coupling_eV_per_u½Å": 0.0087, "coupling_taken_at": "Mg_Si(+1)", "Sommerfeld_factor_at_300_K": 1.0, "coefficient_at_300_K_cm³_per_s": 2.3e-08, "cross_section_cm²": {"150 K": 5.9e-15, "450 K": 3.2e-15}, "its_activation_energy_near_300_K_eV": -0.01}}, "agreement_between_methods": {"the_level_lies": {"in the gap's lower half": "HSE06, DD-r²SCAN, HISS and r²SCAN"}, "the_lower_barrier_on_the_curves_is": {"the hole's": "HSE06, DD-r²SCAN, HISS and r²SCAN"}, "the_electron's_capture_is": {"inverted": "HSE06, DD-r²SCAN, HISS and r²SCAN"}, "the_hole's_capture_is": {"inverted": "HSE06, DD-r²SCAN and HISS", "not inverted": "r²SCAN"}, "range_of_λ_among_the_hybrids_as_percent_of_its_mean": 21}, "atoms_in_HSE06": {"orbital_that_takes_the_carrier": "By Löwdin's projections at x = 0.5 and one k-point, which can make like atoms differ, it has 74% on O4 (mostly p) and 10% on O11 (mostly p), and 1% on the half of the atoms that is furthest from the defect.", "bonds_and_near_distances_that_change_most_Å_from_+1_to_0": ["O8–Mg1 2.378 → 2.946", "O4–Mg1 2.067 → 1.838", "Si3–O4 1.669 → 1.555", "O7–Mg1 2.192 → 2.269", "Si3–O11 1.614 → 1.655", "O9–Si3 1.593 → 1.633"], "columns": "atom | place at x = 0, in Å from the defect's middle | move to x = 1, in Å | moments at x = 0 and 1, in μB | Bader charges likewise", "nearest_atoms": ["O1 | -1.12 0.13 0.77 | -0.02 -0.04 -0.01 | 0.00 0.00 | -0.90 -0.90", "Mg1 | -0.68 0.76 -1.20 | -0.23 -0.30 -0.10 | 0.01 0.00 | 1.77 1.76", "O2 | 1.39 -0.30 0.12 | 0.03 -0.03 0.03 | 0.00 0.00 | -1.68 -1.68", "Si1 | 2.95 -0.21 -0.45 | -0.01 0.02 -0.01 | 0.00 0.00 | 3.35 3.35", "O3 | -2.22 -0.81 0.75 | -0.02 -0.03 0.15 | 0.02 0.00 | -0.77 -0.79", "Si2 | 0.39 -0.36 1.42 | -0.01 0.00 0.00 | 0.00 0.00 | 3.33 3.33", "O4 | -1.29 -1.10 -1.88 | -0.13 -0.10 -0.05 | 0.81 0.00 | -0.93 -1.65", "O5 | -2.30 1.60 -1.17 | 0.04 0.09 0.02 | 0.00 0.00 | -1.65 -1.66", "O6 | 4.03 -0.05 0.71 | 0.02 0.02 -0.03 | 0.00 0.00 | -1.67 -1.68", "O7 | 0.79 0.65 -2.83 | -0.01 -0.01 0.02 | 0.00 0.00 | -1.69 -1.70", "O8 | 0.79 2.62 -1.35 | 0.08 0.18 -0.12 | 0.00 0.00 | -1.69 -1.69", "O9 | 0.32 -3.03 -1.12 | 0.01 -0.01 -0.04 | 0.01 0.00 | -1.66 -1.68", "Si3 | -0.53 -2.49 -2.37 | -0.06 0.08 -0.01 | 0.03 0.00 | 3.33 3.33", "O10 | -2.34 2.50 -3.62 | -0.03 0.02 -0.01 | 0.00 0.00 | -1.68 -1.68", "O11 | 0.36 -1.81 -3.53 | 0.12 -0.10 -0.01 | 0.09 0.00 | -1.62 -1.68"]}, "curves_in_HSE06": {"columns": "x | Q in u½Å | the cell's energy in eV above its own minimum, of Mg_Si(+1) | of Mg_Si(0). Brackets mark a point that the curve leaves out, as one charge's electrons are changing their state there or before it, and a dash one that wasn't obtained.", "points": ["-1.23 | -4.09 | 2.699 | 6.962", "-0.98 | -3.27 | 1.475 | 5.190", "-0.70 | -2.32 | 0.646 | 3.695", "-0.36 | -1.21 | 0.158 | 2.400", "0.00 | 0.00 | 0.000 | 1.337", "0.25 | 0.83 | 0.067 | 0.780", "0.50 | 1.66 | 0.256 | 0.361", "0.75 | 2.49 | 0.510 | 0.094", "1.00 | 3.32 | 0.790 | 0.000", "1.31 | 4.34 | (1.179) | 0.160", "1.59 | 5.28 | – | 0.621", "1.87 | 6.20 | – | 1.421", "2.15 | 7.13 | – | 2.623"]}, "host_crystal": {"primitive_cell_Å": ["4.9192 0.0000 0.0000", "-2.4596 4.2602 0.0000", "0.0000 0.0000 5.4160"], "supercell_matrix": [[-2, 1, 0], [-2, -3, 0], [2, 1, 2]], "nearest_image_Å": 13, "means_over_directions_in_r²SCAN": {"optical_permittivity": 2.4, "static_permittivity": 4.5, "mean_longitudinal_optical_phonon_meV": 124}, "masses_of_one_band_and_valley_in_HSE06": {"electron": {"density_of_states": 0.49, "harmonic_mean": 0.49}, "hole": {"density_of_states": 4.2, "harmonic_mean": 3.0}}}, "notes_on_the_results": {"notes_with_values_in_HSE06_unless_they_name_another_method": ["In Mg_Si(+1), Mg has left its site.", "The search for starts, in HSE06 or r²SCAN, met a state well under its own lowest Mg_Si(+1), at this charge or another, in which the host had rearranged further or another defect had formed. That state wasn't taken as a start.", "In r²SCAN the search's lowest Mg_Si(+1) had a net spin of 3 μB, but that method's values here are at HSE06's spin.", "In Mg_Si(0), Mg has left its site.", "In r²SCAN the search's lowest Mg_Si(0) had a net spin of 2 μB, but that method's values here are at HSE06's spin.", "In HISS the carrier changes its orbital on the defect between the minima. The curves keep to one orbital, so barriers beyond that change are less sure.", "In r²SCAN an atom ended over 0.25 Å from its start, so the values are for another structure than HSE06's.", "A level that involves a strongly relaxed state can depend on the cell. "]}, "run_times": ["HSE06 relaxation and search for lower electronic states in our DFT code, 3 runs (144 atoms): 16 to 24 s each on one H100.", "HSE06 in our DFT code: both charges' relaxations, the points of both curves, and the searches for lower electronic states (144 atoms): 128 s on one H100.", "HSE06 relaxation of the perfect supercell, and band edges in the primitive cell, in our DFT code (144 atoms): 15 s on one H200.", "HSE06 electron–phonon couplings with the band edges in our DFT code (144 atoms): 115 s on one H100.", "DD-r²SCAN in our DFT code: both charges' relaxations, the points of both curves, and the searches for lower electronic states (144 atoms): 203 s on one H100.", "DD-r²SCAN relaxation of the perfect supercell, and band edges in the primitive cell, in our DFT code (144 atoms): 14 s on one H200.", "HISS in our DFT code: both charges' relaxations, the points of both curves, and the searches for lower electronic states (144 atoms): 181 s on one H100.", "HISS relaxation of the perfect supercell, and band edges in the primitive cell, in our DFT code (144 atoms): 24 s on one H200.", "r²SCAN in our DFT code: both charges' relaxations, the points of both curves, and the searches for lower electronic states (144 atoms): 695 s on 32 vCPUs (Intel Xeon).", "r²SCAN relaxation of the perfect supercell, and band edges in the primitive cell, in our DFT code (144 atoms): 10 s on 32 vCPUs (AMD EPYC)."]}